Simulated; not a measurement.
{"material": "amorphous SiO₂/largely crystalline HfO₂ with an oxide layer of 75% Pm and 25% Sn", "family": "dipole layers between amorphous silica and largely crystalline hafnia", "design": {"dopant": "Sn", "codopant": "Pm", "share": 75}, "added_cations_1e14_per_cm2": {"Pm": 5.44, "Sn": 1.81}, "method": "Learned potentials made this structure. NEP89 quenched the two films, and PET-MAD relaxed them, and then, with every mass set to 25 u, melted the middle of the stack at 5000 K, held it at 3200 K for 4.5 ps, cooled it to 1400 K in 9 ps and then to 100 K, and relaxed it. r²SCAN in our DFT code at 500 eV (PAW, Γ point, dipole correction) then relaxed it for up to 12 steps, towards 0.12 eV/Å. Atoms tagged 0 stayed where the potentials put them, and those tagged 2 moved as one body. The undoped stacks' and crystalline oxides' values were calculated beforehand in our DFT code, with the same PAW files. A threshold shift is the vacuum step of a blank, which is the same stack with a layer of HfO₂, less this stack's. The learned potential is poor for open 4f shells, so it melted La in place of Pm, and only the DFT relaxation tells the two apart. There Pm is trivalent, with its 4f electrons held in the core, so their levels are left out of the gap.", "check_against_measurements": "This method missed its check: for six elements, differences between mean shifts were 0.32 V off, where 0.25 was allowed and predicting no change gives 0.44. That supports a large change's direction, and not its size. The other quantities are unchecked. No measured shift was compared for Pm. No measured shift was compared for Sn.", "limits": "There is no silicon channel, gate metal or fixed charge, and the layer was put at the interface by hand. The potentials have no explicit long-range electrostatics. PET-MAD's energies favour large dipoles more than r²SCAN's do, so it probably exaggerates differences between layers. The slab's free faces can set its gap. The melt's height is fixed by an assumed volume for each oxide, which the added thickness mostly repeats.", "note": "This is one small glass. Its step scatters from glass to glass by 0.6 to 1.2 V, depending on the layer, so only the mean of many is a prediction. A state's shares are as our DFT code divides it among the atoms, and another division would give other shares.", "caution": "Some of these results are doubtful; see the notes after them.", "zero_of_the_shifts": "The blank only adds HfO₂ to HfO₂, which should shift nothing, yet its vacuum step lies 0.26 ± 0.05 V from that of the stack with no layer, for an unknown cause. So the zero of these shifts is unsure by about that much, and those from the blank were mostly more negative than the measured ones.", "threshold_shift_of_all_cells_V": {"mean": -0.425, "standard_error": 0.08, "cells": 123, "mean_from_the_stack_with_no_layer": -0.168}, "r2SCAN": {"vacuum_step_hafnia_less_silica_eV": -1.099, "slab_gap_eV": 2.394, "highest_filled_state_shares": {"O": 0.95, "Si": 0.0, "Hf": 0.03, "Pm": 0.02, "Sn": 0.01}, "lowest_empty_state_shares": {"O": 0.54, "Si": 0.03, "Hf": 0.03, "Pm": 0.02, "Sn": 0.38}, "threshold_shift_V": -0.527, "largest_force_left_eV_per_angstrom": 0.646, "dopants": {"Pm": {"effective_coordination_number": 5.97, "oxygen_bond_angstrom": 2.403, "share_of_its_oxygens_on_Si": 0.39, "share_of_its_oxygens_on_Hf": 0.64}, "Sn": {"effective_coordination_number": 5.17, "oxygen_bond_angstrom": 2.054, "share_of_its_oxygens_on_Si": 0.36, "share_of_its_oxygens_on_Hf": 0.64}}, "Si_O_Si_bridges": 41, "oxygens_on_one_Si": 14, "O_O_bonds": 0}, "structure_from_the_learned_potentials": {"cell_angstrom": [10.5, 10.5, 30.0], "elements": "O Si O O O O O O O O O O O Si Si Si O O Si Si O O O O Si Si O Si Si O Si O Si O O O O Si O Si Si O O O Si O O O O O Si O O O O O O O Si O Si O Si O O Si Si Si Si O O O O Hf O O O Hf O O O Hf O O Hf O O Hf Hf O O Hf O O O O Hf O O O O Hf Hf O Hf O Hf Hf O Hf O O O Hf O O Hf O O Hf O O O Hf Hf O Hf O O O O Hf Hf O O Hf O O O O O Hf O O Pm Pm O O O O O Pm O O O O Sn Pm O O Pm O Sn Pm O", "tags": "100110001110111100110010000011100110110001111101011010011110000111001100121121222111221122211111122121222221211212221121221121112212211221112221111111111111111111111", "positions_angstrom": [[4.814, 9.918, 13.26], [8.002, 7.991, 6.304], [7.133, 3.147, 7.675], [7.96, 6.463, 9.643], [0.73, 4.272, 10.044], [8.863, 3.274, 5.767], [6.727, 7.056, 5.917], [1.797, 2.548, 8.754], [2.327, 2.792, 14.275], [4.824, 5.788, 12.999], [1.467, 6.694, 10.838], [3.029, 1.208, 6.84], [7.108, 9.027, 12.168], [5.908, 10.149, 12.144], [8.772, 3.927, 13.205], [5.007, 2.778, 17.913], [7.755, 9.486, 5.642], [6.931, 1.698, 5.418], [4.734, 4.86, 11.699], [2.033, 8.153, 11.431], [6.109, 5.636, 8.05], [7.339, 0.576, 7.778], [0.218, 1.553, 10.576], [2.779, 5.827, 8.655], [5.842, 5.8, 6.463], [6.678, 1.872, 8.545], [9.803, 2.257, 8.223], [6.895, 0.259, 6.22], [4.619, 9.018, 9.761], [0.987, 4.529, 15.676], [0.874, 3.123, 14.901], [10.271, 7.116, 8.435], [10.006, 3.238, 6.904], [9.25, 7.974, 13.087], [5.454, 3.378, 11.87], [5.298, 10.439, 6.222], [5.763, 5.527, 10.624], [6.773, 2.466, 11.619], [10.113, 4.796, 7.35], [2.876, 5.554, 7.056], [8.895, 7.682, 9.093], [6.984, 2.033, 10.08], [8.236, 3.042, 11.957], [5.343, 10.175, 10.632], [8.746, 8.968, 11.95], [1.248, 0.803, 12.845], [8.03, 8.326, 7.888], [3.242, 4.726, 11.02], [1.516, 6.285, 6.471], [6.29, 8.32, 15.033], [0.397, 0.309, 11.629], [4.183, 9.732, 8.387], [6.564, 1.113, 12.519], [0.881, 2.665, 6.255], [4.234, 6.1, 6.332], [9.063, 8.622, 10.369], [2.147, 7.942, 13.027], [3.437, 8.376, 10.634], [2.033, 5.343, 10.1], [3.01, 3.944, 6.862], [10.464, 6.344, 7.011], [6.355, 4.455, 5.648], [4.367, 0.51, 7.425], [10.196, 3.388, 13.768], [9.37, 10.453, 12.079], [6.359, 6.39, 9.44], [2.219, 2.569, 7.174], [7.271, 3.165, 6.062], [0.398, 2.702, 9.494], [5.675, 7.852, 9.412], [9.401, 7.14, 6.005], [5.075, 1.674, 8.328], [0.271, 9.894, 20.623], [9.21, 10.091, 24.154], [8.318, 2.237, 16.008], [8.333, 4.406, 18.062], [5.71, 8.628, 22.761], [9.11, 0.427, 20.542], [2.21, 0.85, 22.574], [2.211, 3.376, 22.763], [7.461, 0.884, 24.53], [9.203, 6.372, 20.4], [3.577, 4.948, 20.333], [4.123, 7.447, 21.003], [7.459, 7.509, 23.051], [3.959, 6.135, 24.522], [5.736, 3.404, 19.283], [5.719, 1.258, 20.387], [2.211, 10.093, 24.156], [3.962, 8.943, 24.582], [9.208, 0.845, 22.571], [5.824, 8.426, 20.186], [8.128, 10.098, 16.424], [5.272, 1.192, 18.385], [2.356, 8.505, 19.465], [0.655, 7.1, 16.147], [9.542, 0.925, 16.945], [3.961, 0.885, 24.526], [2.211, 8.626, 22.763], [8.956, 1.424, 18.804], [5.711, 6.102, 22.569], [2.333, 6.569, 20.328], [3.96, 2.26, 23.055], [9.21, 3.371, 22.766], [5.71, 4.844, 24.151], [7.457, 3.695, 24.581], [3.959, 7.511, 23.052], [3.978, 10.03, 17.961], [7.459, 8.943, 24.577], [5.671, 5.118, 20.411], [3.982, 2.082, 21.009], [0.462, 3.692, 24.581], [9.528, 6.973, 18.447], [5.711, 10.094, 24.154], [9.212, 8.622, 22.763], [0.458, 6.133, 24.531], [7.491, 4.18, 16.258], [7.592, 2.105, 20.945], [9.214, 6.094, 22.57], [2.221, 10.215, 20.583], [2.205, 6.099, 22.572], [3.961, 3.694, 24.58], [0.118, 9.824, 17.529], [1.095, 8.174, 17.74], [0.46, 7.506, 23.056], [4.442, 10.024, 20.32], [9.049, 3.407, 19.695], [5.843, 2.959, 16.559], [0.461, 8.942, 24.582], [7.46, 6.136, 24.522], [7.155, 10.106, 20.34], [2.21, 4.843, 24.154], [7.459, 2.258, 23.056], [1.575, 6.106, 18.516], [5.593, 8.858, 18.234], [0.461, 2.257, 23.055], [5.71, 3.377, 22.76], [0.483, 7.232, 21.01], [2.433, 0.68, 18.936], [10.377, 4.758, 20.329], [5.713, 0.851, 22.574], [9.21, 4.842, 24.154], [0.458, 0.882, 24.526], [4.571, 0.012, 16.131], [3.982, 8.44, 14.79], [2.054, 3.181, 19.51], [9.01, 5.663, 15.807], [7.745, 4.831, 20.592], [0.156, 3.472, 18.134], [9.012, 5.449, 12.767], [0.539, 1.698, 15.681], [0.304, 6.42, 13.971], [7.555, 7.562, 20.988], [6.4, 5.858, 16.007], [3.48, 3.135, 17.791], [5.972, 6.551, 19.198], [10.436, 5.329, 17.274], [6.967, 6.476, 13.738], [0.054, 2.107, 20.844], [7.473, 4.003, 14.178], [7.38, 7.704, 17.017], [1.095, 9.438, 11.016], [2.284, 0.776, 14.537], [6.552, 0.77, 15.326], [2.827, 8.73, 16.862]]}, "structure_after_r2SCAN": {"cell_angstrom": [10.5, 10.5, 30.0], "elements": "O Si O O O O O O O O O O O Si Si Si O O Si Si O O O O Si Si O Si Si O Si O Si O O O O Si O Si Si O O O Si O O O O O Si O O O O O O O Si O Si O Si O O Si Si Si Si O O O O Hf O O O Hf O O O Hf O O Hf O O Hf Hf O O Hf O O O O Hf O O O O Hf Hf O Hf O Hf Hf O Hf O O O Hf O O Hf O O Hf O O O Hf Hf O Hf O O O O Hf Hf O O Hf O O O O O Hf O O Pm Pm O O O O O Pm O O O O Sn Pm O O Pm O Sn Pm O", "tags": "100110001110111100110010000011100110110001111101011010011110000111001100121121222111221122211111122121222221211212221121221121112212211221112221111111111111111111111", "positions_angstrom": [[4.785, 9.91, 13.316], [8.002, 7.991, 6.304], [7.133, 3.147, 7.675], [7.982, 6.47, 9.668], [0.743, 4.276, 10.041], [8.863, 3.274, 5.767], [6.727, 7.056, 5.917], [1.797, 2.548, 8.754], [2.368, 2.988, 13.854], [4.875, 6.036, 12.995], [1.401, 6.722, 10.784], [3.029, 1.208, 6.84], [7.149, 9.292, 12.096], [5.833, 10.255, 12.171], [8.894, 3.984, 12.703], [4.992, 3.015, 17.284], [7.755, 9.486, 5.642], [6.931, 1.698, 5.418], [4.73, 5.03, 11.728], [2.1, 8.145, 11.274], [6.109, 5.636, 8.05], [7.339, 0.576, 7.778], [0.423, 1.597, 10.678], [2.779, 5.827, 8.655], [5.842, 5.8, 6.463], [6.678, 1.872, 8.545], [9.803, 2.257, 8.223], [6.895, 0.259, 6.22], [4.668, 9.026, 9.731], [0.611, 4.697, 14.939], [0.81, 3.237, 14.313], [10.271, 7.116, 8.435], [10.006, 3.238, 6.904], [9.152, 8.052, 12.964], [5.413, 3.538, 11.928], [5.298, 10.439, 6.222], [5.755, 5.648, 10.638], [6.658, 2.554, 11.588], [10.113, 4.796, 7.35], [2.876, 5.554, 7.056], [8.895, 7.682, 9.093], [6.753, 1.929, 10.115], [8.166, 3.136, 11.553], [5.201, 10.208, 10.695], [8.757, 9.132, 11.859], [1.661, 0.403, 12.86], [8.03, 8.326, 7.888], [3.228, 4.869, 11.087], [1.516, 6.285, 6.471], [6.338, 8.317, 14.764], [0.621, 0.287, 11.629], [4.183, 9.732, 8.387], [6.421, 1.254, 12.588], [0.881, 2.665, 6.255], [4.234, 6.1, 6.332], [9.061, 8.72, 10.312], [2.252, 7.934, 12.874], [3.503, 8.24, 10.508], [2.025, 5.361, 10.079], [3.01, 3.944, 6.862], [10.464, 6.344, 7.011], [6.355, 4.455, 5.648], [4.367, 0.51, 7.425], [10.202, 3.099, 13.117], [9.6, 10.486, 12.134], [6.386, 6.431, 9.413], [2.219, 2.569, 7.174], [7.271, 3.165, 6.062], [0.414, 2.701, 9.504], [5.794, 7.934, 9.391], [9.401, 7.14, 6.005], [5.075, 1.674, 8.328], [0.28, 10.223, 19.97], [9.35, 10.522, 23.541], [8.239, 2.102, 15.496], [8.558, 4.518, 17.409], [5.85, 9.058, 22.147], [9.081, 0.682, 20.012], [2.35, 1.281, 21.961], [2.351, 3.806, 22.149], [7.6, 1.315, 23.916], [9.348, 6.731, 19.846], [3.731, 5.336, 19.767], [4.228, 7.887, 20.387], [7.599, 7.94, 22.437], [4.098, 6.566, 23.908], [5.842, 3.691, 18.57], [5.787, 1.634, 19.776], [2.35, 10.523, 23.542], [4.101, 9.374, 23.968], [9.348, 1.276, 21.958], [5.904, 8.804, 19.589], [8.104, 10.029, 16.338], [5.27, 1.416, 17.746], [2.478, 8.992, 18.8], [0.879, 7.137, 15.613], [9.536, 0.91, 16.456], [4.1, 1.316, 23.912], [2.35, 9.056, 22.15], [9.251, 1.632, 18.27], [5.851, 6.532, 21.956], [2.486, 6.973, 19.767], [4.1, 2.691, 22.441], [9.35, 3.801, 22.152], [5.85, 5.275, 23.537], [7.597, 4.126, 23.967], [4.098, 7.942, 22.439], [3.852, 10.264, 17.554], [7.599, 9.374, 23.964], [5.808, 5.391, 19.799], [4.13, 2.548, 20.383], [0.601, 4.123, 23.967], [9.592, 7.236, 17.847], [5.851, 10.524, 23.541], [9.352, 9.053, 22.149], [0.597, 6.564, 23.917], [7.473, 4.165, 15.769], [7.755, 2.458, 20.295], [9.353, 6.525, 21.956], [2.175, 10.681, 20.063], [2.344, 6.53, 21.958], [4.101, 4.125, 23.967], [0.53, 10.04, 16.524], [1.317, 8.342, 17.077], [0.6, 7.936, 22.442], [4.494, 10.418, 19.737], [9.322, 3.698, 19.17], [5.831, 2.998, 15.903], [0.601, 9.372, 23.968], [7.599, 6.567, 23.908], [7.184, 10.479, 19.74], [2.35, 5.274, 23.54], [7.599, 2.688, 22.442], [1.73, 6.44, 18.017], [5.606, 9.236, 17.613], [0.6, 2.688, 22.441], [5.85, 3.808, 22.146], [0.624, 7.66, 20.386], [2.476, 1.142, 18.443], [10.551, 5.127, 19.818], [5.853, 1.282, 21.96], [9.35, 5.273, 23.541], [0.598, 1.313, 23.912], [3.935, 0.707, 15.624], [4.163, 7.914, 14.348], [2.234, 3.621, 19.026], [8.859, 6.16, 15.315], [7.908, 5.159, 19.9], [0.407, 3.872, 17.649], [9.228, 5.496, 12.35], [0.638, 1.872, 15.257], [0.306, 6.666, 13.521], [7.7, 7.965, 20.342], [6.344, 5.786, 15.644], [3.507, 3.503, 17.209], [6.07, 6.884, 18.633], [10.411, 5.604, 16.717], [7.256, 6.526, 13.526], [0.37, 2.489, 20.274], [7.674, 4.147, 13.775], [7.342, 7.618, 16.698], [1.188, 9.44, 10.865], [2.443, 1.144, 14.481], [6.413, 0.63, 15.336], [3.133, 8.737, 16.262]]}, "notes_on_the_results": {"known_limit": "Where our DFT code holds a lanthanide's 4f shell in the core, it uses pslibrary's PAW files with an added f projector. That projector was set by agreement with VASP, so a repeat in VASP isn't wholly independent. "}, "run_times": ["melt and quench of 2 cells with the learned potential PET-MAD, 64 runs (165 atoms): 2,199 to 6,314 s each on 4 vCPUs (AMD EPYC, Intel Xeon).", "r²SCAN relaxation in our DFT code, 126 runs (165 atoms): 157 to 1,215 s each on 16 vCPUs (AMD EPYC, Intel Xeon).", "HSE06 single point in our DFT code, 4 runs (165 atoms): 413 to 1,012 s each on 16 vCPUs (AMD EPYC, Intel Xeon)."]}